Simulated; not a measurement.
{"subject": "Segregation of Cl in place of W to the (112)[1-10] symmetric tilt boundary of WSi2 (C11b)", "series": ["Guests in place of W at the (112)[1-10] symmetric tilt boundary of WSi2 (C11b), in which the guest changes", "Cl in place of W at the grain boundaries of WSi2 (C11b), in which the boundary changes"], "method": "Plane-wave PAW r²SCAN, at a cutoff of 360 eV, with no spin–orbit coupling, zero-point energy or entropy. The periodic cell has 168 sites and one guest for every 0.82 nm² of the boundary, 9.1 Å from its images. Its size is fixed, and its second boundary, whose atoms are held, is 14.1 Å away. The learned potential PET-MAD proposed forms at the boundary from 24 starts. r²SCAN relaxed 3 of those forms, mostly the likeliest to be lowest. The perfect crystal, in a cell of 81 sites, was searched likewise. Throughout, the perfect crystal included, the guest replaces one W atom. It may prefer another sort of site, which isn't compared here. A guest beside a vacancy wasn't tried, and a large one may lie lower there. Relaxations ran to 0.015 eV/Å, looser than the program's default, on 5 k-points with a Gaussian smearing of 0.25 eV. Each energy is a single point on 24 k-points, at a smearing of 0.15 eV, with a search for lower electronic states, extrapolated to no smearing. In those the program solves a few k-points and interpolates to the rest, which isn't its default, and the search's trials take a coarser mesh. The other cells' meshes are about as dense. The other methods are such single points on r²SCAN's lowest structures, scaled to their own volume of WSi2: PBEsol (390 eV, lengths × 0.9988) and RPBE (390 eV, lengths × 1.011). Neighbours are an element's atoms up to 1.25 times as far as its nearest. A Bader charge is left out where the program warned that the basins are ill-defined. A segregation energy is a form's energy less that of the guest's lowest form in the perfect crystal, so a negative one means that the boundary binds it. The perfect crystal's lowest form was also relaxed in r²SCAN in a cell of 432 sites. That changes its lowest energy by -0.03 eV in r²SCAN, -0.02 eV in PBEsol and -0.02 eV in RPBE, and the segregation energies count from there. Whether the guest would dissolve or precipitate isn't tested.", "known_errors": "In our tests on 6 cases in conducting compounds, twice the area moved the lowest segregation energy by 0.03 eV on average (3% of the mean size, and at most 0.05 eV), and the change in the work of separation by 0.02 eV on average (2% of the mean size, and at most 0.03 eV). Harder searches on other potentials found a form over 0.05 eV lower, in the bulk or at the boundary, in 1 of 20 random cases, and on the faces in 1 of 20. The wider cells were of NiAl, RuAl and TiN, the searches were in those, ZrN and TaN, and neither had a silicide or an antisite. In MoSi2 and WSi2 a defect's energy can converge slowly with the cell's size. So a weak binding's sign may differ at a lower coverage. ", "lab_check": "Too few measurements could be compared to pass or fail our segregation energies in conducting compounds. Against the only one, a loosely measured free energy in NiAl, r²SCAN bound the guest too strongly, by 438% of the measured size.", "clean_boundary": {"method": "r²SCAN", "crystal": "C11b", "disorientation_deg": 60.27, "energy_J_m2": 1.663, "excess_volume_A": 0.39, "work_of_separation_J_m2": 3.43, "roomiest_hole_radius_A": 2.3, "roomiest_hole_radius_in_the_bulk_A": 1.74, "repeat_in_coincidence_cells": 1, "found_by": "A search of 8,055 trials on interatomic potentials, ranked by the learned PET-MAD, varied the grains' slide, the boundary's number of atoms and its repeat, at the crystal's composition. r²SCAN relaxed the lowest candidates, and this is the lowest of those that ended soundly, or the simplest that ties with it. Another form lies within 3% of its energy."}, "in_the_perfect_crystal": [{"form": "in place of W", "r²SCAN": {"site_without_the_guest": {"neighbours": "10 Si at a mean 2.61 Å and 4 W at a mean 3.21 Å", "Voronoi_volume_A3": 13.4}, "guest_off_that_site_A": 0.89, "guest_to_neighbours_A": {"Si": [2.07, 2.45, 2.45, 2.45, 2.45]}, "guest_Voronoi_volume_A3": 14.2, "largest_move_of_the_host_A": 0.34, "guest_Bader_charge_e": -1.07}}], "at_the_boundary": [{"form": "in place of W, on the plane (the roomiest site)", "such_places_per_nm2": 4.88, "r²SCAN": {"site_without_the_guest": {"neighbours": "10 Si at a mean 2.69 Å and 4 W at a mean 3.38 Å", "Voronoi_volume_A3": 15.7}, "guest_off_that_site_A": 1.28, "guest_to_neighbours_A": {"Si": [2.42, 2.42, 2.73, 2.73], "W": [2.56, 2.56]}, "guest_Voronoi_volume_A3": 17.2, "largest_move_of_the_host_A": 0.32, "segregation_energy_eV": -1.89}}, {"form": "in place of W, 1.3 Å from the plane (the tightest site)", "such_places_per_nm2": 9.75, "r²SCAN": {"site_without_the_guest": {"neighbours": "9 Si at a mean 2.59 Å and 4 W at a mean 3.27 Å", "Voronoi_volume_A3": 14.6}, "guest_off_that_site_A": 1.13, "guest_to_neighbours_A": {"Si": [2.12, 2.45, 2.45]}, "guest_Voronoi_volume_A3": 16.8, "largest_move_of_the_host_A": 0.53, "segregation_energy_eV": -1.64}}], "lowest_form": {"segregation_energy_eV": {"r²SCAN": -1.89, "PBEsol": -1.75, "RPBE": -1.75}, "agreement": "The methods agree on the sign. In r²SCAN, PBEsol and RPBE the boundary binds the guest. They span 0.14 eV, or 7% of the largest."}, "cohesion": {"method": "The cell is parted at the weakest cut that was found for the clean boundary (others may be as weak) by 13 Å of vacuum, with a dipole correction, and relaxed. The change in the work of separation is the guest's energy on the faces less that in its lowest form at the boundary (Rice and Wang's measure), so a positive one strengthens it and a negative one embrittles it. This is ideal brittle parting, with no plasticity, and it matters only as far as the guest gathers there. r²SCAN relaxed 3 of the potential's forms on the faces.", "lab_check": "Too few measurements could be compared to pass or fail our changes to cohesion in conducting compounds. r²SCAN had the right sign for 0 of 2 guests that mechanical tests find to strengthen NiAl's boundaries, or for 2 of 2 with the guest left where the cut finds it. No other compound was checked.", "with_the_guest_in_its_lowest_form_on_or_just_under_either_face": {"form": "0.7 Å beyond the outermost plane of a face that ends in Si, with one W site left empty 3.2 Å away", "r²SCAN": {"site_without_the_guest": {"neighbours": "7 Si at a mean 2.55 Å and 2 W at a mean 3.15 Å"}, "guest_off_that_site_A": 3.16, "guest_to_neighbours_A": {"Si": [2.29], "W": [2.55]}, "largest_move_of_the_host_A": 3.16, "guest_Bader_charge_e": -0.68, "change_in_work_function_eV": 0.01, "segregation_energy_eV": -7.19}, "change_in_work_of_separation_eV_per_guest": {"r²SCAN": -5.3, "PBEsol": -5.0, "RPBE": -5.01}, "at_this_coverage": {"r²SCAN": {"J_m2": -1.04, "percent_of_the_clean_work": -30.2}}, "agreement": "The methods agree on the sign. In r²SCAN, PBEsol and RPBE it lowers the work of separation of the boundary. They span 0.30 eV, or 6% of the largest."}, "with_the_guest_left_where_that_cut_finds_it": {"form": "1.2 Å beyond the outermost plane of a face that ends in Si, with one W site left empty 2.4 Å away", "r²SCAN": {"site_without_the_guest": {"neighbours": "7 Si at a mean 2.55 Å and 2 W at a mean 3.15 Å"}, "guest_off_that_site_A": 2.41, "guest_to_neighbours_A": {"Si": [2.08]}, "largest_move_of_the_host_A": 0.52, "guest_Bader_charge_e": -0.78, "change_in_work_function_eV": 0.13, "segregation_energy_eV": -6.5}, "change_in_work_of_separation_eV_per_guest": {"r²SCAN": -4.61, "PBEsol": -4.24, "RPBE": -4.42}, "at_this_coverage": {"r²SCAN": {"J_m2": -0.9, "percent_of_the_clean_work": -26.3}}, "agreement": "The methods agree on the sign. In r²SCAN, PBEsol and RPBE it lowers the work of this parting, which isn't the easiest. They span 0.37 eV, or 8% of the largest."}}, "structure": {"about": "The lowest form at the boundary, relaxed in r²SCAN, in Å, from the guest outwards. The boundary is normal to z.", "cell": [[9.084, 0.0, 0.0], [4.542, 9.029, 0.0], [0.0, 0.0, 28.266]], "atoms": "Cl 0.00 0.00 0.00; Si 1.05 -1.48 1.60; Si 1.05 -1.48 -1.60; W -1.33 -0.29 2.16; W -1.33 -0.29 -2.17; Si -1.47 2.01 1.12; Si -1.47 2.01 -1.12; Si 0.96 0.89 2.75; Si 0.96 0.89 -2.75; Si -1.38 -2.67 1.13; Si -1.38 -2.67 -1.13; Si 0.89 3.14 1.37; Si 0.89 3.14 -1.38; W 0.90 -3.61 0.00; Si 3.09 1.85 -1.11; Si 3.09 1.85 1.10; W -3.67 0.86 0.00; W 3.22 -0.33 2.30; W 3.22 -0.33 -2.30; Si -3.63 -1.34 1.34; Si -3.63 -1.34 -1.35; Si -1.33 1.96 3.57; Si -1.33 1.96 -3.57; W 0.92 -1.44 4.15; W 0.92 -1.44 -4.16; Si -1.35 -2.57 3.58; Si -1.35 -2.57 -3.58; Si -3.62 0.85 2.77; Si -3.62 0.85 -2.77; Si 0.91 -3.72 2.82; Si 0.91 -3.72 -2.82; Si -1.33 -0.31 4.78; Si -1.33 -0.31 -4.79; W -1.37 4.23 2.26; W -1.37 4.23 -2.26; W -3.62 -3.66 0.00; Si 3.21 1.95 3.58; Si 3.21 1.95 -3.58; W 0.92 3.09 -4.15; W 0.93 3.09 4.15; Si 3.20 -2.57 3.58; Si 3.20 -2.57 -3.58; Si 0.93 0.84 5.43; Si 0.93 0.84 -5.43; W -3.59 -1.42 4.11; W -3.59 -1.42 -4.11; W 3.18 4.20 -2.25; W 3.19 4.20 2.25; Si 3.20 -0.31 4.80; Si 3.20 -0.31 -4.80; Si -3.62 -3.70 2.77; Si -3.62 -3.70 -2.77; Si 5.40 3.16 -1.35; Si 5.40 3.16 1.35; Si -5.85 -2.61 1.12; Si -5.85 -2.61 -1.12; Si -1.34 4.21 4.80; Si -1.34 4.21 -4.80; W -1.34 1.95 6.12; W -1.34 1.95 -6.12; Si -3.61 0.83 5.44; Si -3.61 0.83 -5.44; Si 0.93 -3.68 5.45; Si 0.93 -3.68 -5.45; W -1.34 -2.57 6.13; W -1.34 -2.57 -6.13; Si 0.93 -1.45 6.76; Si 0.93 -1.45 -6.76; Si 3.20 4.21 -4.79; Si 3.20 4.21 4.79; W 3.20 1.95 6.13; W 3.20 1.95 -6.13; W 3.20 -2.57 6.13; W 3.20 -2.57 -6.13; Si 0.93 3.07 6.74; Si 0.93 3.07 -6.75; Si -3.61 -3.68 5.44; Si -3.61 -3.68 -5.44; W 5.47 3.08 -4.13; W 5.47 3.08 4.13; Si -1.34 -0.31 7.43; Si -1.34 -0.31 -7.43; Si -3.61 -1.45 6.74; Si -3.61 -1.45 -6.74; Si 3.20 -0.31 7.44; Si 3.20 -0.31 -7.44; W 0.93 0.81 8.05; W 0.93 0.81 -8.05; Si -1.34 4.21 7.44; Si -1.34 4.21 -7.44; W -3.61 0.81 8.04; W -3.61 0.81 -8.05; W 0.93 -3.70 8.05; W 0.93 -3.70 -8.05; Si -1.34 1.93 8.73; Si -1.34 1.92 -8.73; Si 3.20 4.21 7.43; Si 3.20 4.21 -7.44; Si -1.34 -2.59 8.73; Si -1.34 -2.59 -8.73; Si 5.47 3.07 6.74; Si 5.47 3.07 -6.74; Si 3.20 1.93 8.73; Si 3.20 1.93 -8.73; Si 0.93 -1.45 9.39; Si 0.93 -1.45 -9.39; W -3.61 -3.70 8.05; W -3.61 -3.70 -8.05; Si 3.20 -2.59 8.73; Si 3.20 -2.59 -8.73; Si 0.93 3.07 9.39; Si 0.93 3.07 -9.39; W -1.34 -0.33 10.05; W -1.34 -0.33 -10.05; Si -3.61 -1.45 9.39; Si -3.61 -1.45 -9.39; W 3.20 -0.33 10.05; W 3.20 -0.33 -10.05; Si 0.93 0.81 10.59; Si 0.93 0.81 -10.59; W -1.34 4.19 10.05; W -1.34 4.19 -10.05; Si -3.61 0.81 10.58; Si -3.61 0.81 -10.59; Si 0.93 -3.71 10.59; Si 0.93 -3.71 -10.59; Si 5.47 3.07 9.39; Si 5.47 3.07 -9.39; W 3.20 4.19 10.05; W 3.20 4.19 -10.05; Si -1.34 1.92 11.38; Si -1.34 1.92 -11.38; Si -1.34 -2.59 11.38; Si -1.34 -2.59 -11.38; Si -3.61 -3.71 10.59; Si -3.61 -3.71 -10.59; Si 3.20 1.92 11.38; Si 3.20 1.92 -11.38; W 0.93 -1.46 11.93; W 0.93 -1.46 -11.93; Si 3.20 -2.59 11.38; Si 3.20 -2.60 -11.38; W 0.93 3.06 11.93; W 0.93 3.06 -11.93; W -3.61 -1.46 11.93; W -3.61 -1.46 -11.93; Si -1.34 -0.42 12.79; Si -1.34 -0.42 -12.79; Si 0.93 0.86 13.01; Si 0.93 0.86 -13.01; Si 3.20 -0.42 12.79; Si 3.20 -0.42 -12.79; W 5.47 3.06 11.93; W 5.47 3.06 -11.93; Si -1.34 4.10 12.79; Si -1.34 4.10 -12.79; Si -3.61 0.86 13.01; Si -3.61 0.86 -13.01; Si 0.93 -3.66 13.01; Si 0.93 -3.66 -13.01; Si 3.20 4.10 12.79; Si 3.20 4.10 -12.79; Si -3.61 -3.66 13.01; Si -3.61 -3.66 -13.01; W -1.34 1.88 14.13; W -1.34 -2.64 14.13; W 3.20 1.88 14.13; W 3.20 -2.64 14.13"}, "run_times": ["relaxations with the learned potential PET-MAD, which propose the guest's sites, 3 runs (81 to 168 atoms): 68 to 220 s each on 16 vCPUs (AMD EPYC).", "r²SCAN relaxation, 14 runs (81 to 168 atoms): 34 to 727 s each on 8 vCPUs (AMD EPYC, Intel Xeon).", "r²SCAN single point, with a search for lower electronic states, in the DFT code, 3 runs (81 atoms): 218 to 269 s each on 8 vCPUs (AMD EPYC).", "r²SCAN single point, with a search for lower electronic states, in the DFT code, 4 runs (81 to 432 atoms): 19 to 77 s each on one H100.", "PBEsol stresses of the perfect crystal, for its lattice, in the DFT code (3 atoms): 22 s on 16 vCPUs (AMD EPYC).", "PBEsol single point, with a search for lower electronic states, in the DFT code, 4 runs (81 to 432 atoms): 13 to 32 s each on one H100.", "PBEsol single point, with a search for lower electronic states, in the DFT code, 3 runs (81 atoms): 107 to 144 s each on 8 vCPUs (AMD EPYC).", "RPBE stresses of the perfect crystal, for its lattice, in the DFT code (3 atoms): 25 s on 16 vCPUs (AMD EPYC).", "RPBE single point, with a search for lower electronic states, in the DFT code, 4 runs (81 to 432 atoms): 13 to 36 s each on one H100.", "RPBE single point, with a search for lower electronic states, in the DFT code, 3 runs (81 atoms): 99 to 153 s each on 8 vCPUs (AMD EPYC).", "r²SCAN single point, with a search for lower electronic states, in the DFT code, 3 runs (168 atoms): 453 to 602 s each on 16 vCPUs (AMD EPYC, Intel Xeon).", "PBEsol single point, with a search for lower electronic states, in the DFT code, 2 runs (168 atoms): 354 to 415 s each on 16 vCPUs (AMD EPYC).", "RPBE single point, with a search for lower electronic states, in the DFT code, 2 runs (168 atoms): 379 to 503 s each on 16 vCPUs (Intel Xeon).", "r²SCAN single point, with a search for lower electronic states, in the DFT code, 2 runs (168 atoms): 48 to 52 s each on one H200.", "r²SCAN relaxation, 5 runs (168 to 432 atoms): 12 to 24 s each on one H100.", "PBEsol single point, with a search for lower electronic states, in the DFT code, 2 runs (168 atoms): 30 to 32 s each on one H200.", "RPBE single point, with a search for lower electronic states, in the DFT code, 2 runs (168 atoms): 27 to 34 s each on one H200."]}